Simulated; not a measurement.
{"formula": "Y5RhAu2", "space_group": "Pbam", "property": "orbital make-up of the electronic states", "method": {"name": "r²SCAN, with Löwdin's projections of the states", "program": "our DFT code", "known_error": "In our tests on 61 crystals, our DFT code and VASP agreed within 0.05 eV on a centre and 1 point on a share nine times in ten, but another choice of orbitals often changes a share by 10 to 60% of itself, and typically moves a centre by 0.1 eV, or by 0.3 for an early metal's d and 0.7 for a metal's p."}, "notes": ["Our DFT code projects the states on free atoms' orbitals, made orthogonal by Löwdin's method, and our own script averages over energy, so counts and shares are approximate.", "A shell's centre is the mean energy of the middle 80% of its filled states, over all its element's atoms, and its marks are the means around their 10% and 90% points. Its count includes its share of the bonds, so a formally empty shell has one too.", "Energies are from the Fermi level, and states are counted down to −12 eV, or −17 for Y 4d. A shell may have gaps between its marks, so its centre is a mean and needn't be a level. Weight in a distant band can pull a mark far out, and the centre too.", "Densities of states are of both spins, and are converged to about 5%, except beside narrow peaks and in dips. Those at the Fermi level are averaged over about 0.1 eV, so beside a steep edge they take in its tail.", "The rest of the states lies in shells that aren't named, such as most elements' outer s, or in no orbital, as between the atoms. Most metals' empty p shells aren't projected on, so their neighbours' counts and shares take in part of that weight.", "The d shell of Y is wide enough to take in part of the neighbours' states, so its weight in the filled states and at the Fermi level can be too high.", "These states are calculated without spin–orbit coupling, which would split Au 5d."], "values": {"filled_shells": {"Y 4d": {"electrons_per_atom": 2.0, "centre_eV": -1.89, "lower_mark_eV": -4.9, "upper_mark_eV": -0.2}, "Rh 4d": {"electrons_per_atom": 8.4, "centre_eV": -2.87, "lower_mark_eV": -3.2, "upper_mark_eV": -2.3}, "Au 5d": {"electrons_per_atom": 9.5, "centre_eV": -5.05, "lower_mark_eV": -5.3, "upper_mark_eV": -4.7}}, "states_at_the_fermi_level_per_eV_per_atom": 0.8, "mean_states_per_eV_per_atom_in_ranges_from_the_fermi_level": {"−1.5 to 0 eV": 0.62, "−0.3 to 0 eV": 0.74, "0 to 0.3 eV": 0.74, "0 to 1.5 eV": 0.97}, "shares_at_the_fermi_level_percent": {"Y 4d": 72, "Au 5d": 2, "Rh 4d": 2, "the rest": 24}, "states_at_the_fermi_level_per_eV_per_atom_of_its_element": {"Y 4d": 0.92, "Rh 4d": 0.11, "Au 5d": 0.068}}, "structure": {"cell": {"a": 7.34, "b": 11.593, "c": 4.746}, "sites": [["Y", "2a", 0, 0, 0], ["Y", "4g", 0.153, 0.2962, 0], ["Y", "4h", 0.182, 0.5871, 0.5], ["Rh", "2c", 0, 0.5, 0], ["Au", "4h", 0.0674, 0.8383, 0.5]], "relaxed_in": "r²SCAN", "starting_structure": "a calculated one from the Alexandria database"}, "ground_state": {"method": "r²SCAN", "program": "our DFT code", "energy_above_hull_meV_per_atom": 19, "magnetic_order": "none"}, "notes_on_the_results": {"notes": ["Within 1.5 eV of the Fermi level the density of states, per eV and atom and averaged over about 0.1 eV, is highest (1.47) at +0.90 eV. Within 1.5 eV of the Fermi level it is lowest (0.32) at −1.10 eV."]}, "run_times": {"this_property": ["Our DFT code, r²SCAN single point with density of states (16 atoms, 120 k-points, 756-point k-mesh for the density of states): 37 s on 16 vCPUs (AMD EPYC)."]}}